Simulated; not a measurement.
{"material": "A free film of anatase (I4₁/amd) TiO2 with (101) faces, 6 layers of cations thick, in a 2×1 cell, at its crystal's own lattice, bare, doped with 1 × (1 La for Ti and 1 interstitial H) in the cell", "series": ["A free film of TiO2, 6 layers of cations thick, with 4 in each, at its crystal's own lattice, doped with 1 × (1 La for Ti and 1 interstitial H) in the cell. What changes is the phase and its face.", "A free film of anatase (I4₁/amd) TiO2 with (101) faces, 6 layers of cations thick, in a 2×1 cell, at its crystal's own lattice, bare, doped with 1 × (a dopant's neutral group) in the cell. What changes is the dopant."], "method": "Plane-wave PAW DFT in VASP 6.6.1, with static nuclei and a 600 eV cutoff, on a neutral periodic film of Ti23LaO48H with 14 Å of vacuum and a dipole correction. It was cut from the crystal's r²SCAN+rVV10 structure (indexed on a cell of 3.775, 3.775 and 9.530 Å at 90.0°, 90.0° and 90.0°), with a face of 7.549 × 5.462 Å at 69.8°. Energies are on a 1×3 k-mesh that is shifted off Γ. Levels are on a 2×2 one with Γ, which can miss a band's edge, and so are HSE06's energies, as differences from r²SCAN+rVV10's. One-shot HSE06 is HSE06's energy and levels on r²SCAN+rVV10's orbitals, without self-consistency. There is no vibrational energy, substrate or electrode. The cell has 24 cation sites, 4 in each layer, so the dopants aren't dilute. At each depth the learned potential PET-MAD, with an electrostatic term of ours, searched their sites and surroundings, from the undoped film's r²SCAN+rVV10 structure. The dopants stay in the named layers of cations, or for an anion beside them, and anything that only balances their charge may lie about a layer further. The middle is only 2 layers under a face's, so it isn't the bulk. It is both central layers, which dopants may share, so the sign of the vacuum's step there can depend on which the search took. r²SCAN+rVV10 relaxed the lowest few, with every atom free and steps from PET-MAD, and the other functionals' values are single points on the lowest that keeps the phase, or failing that the lowest. For the solution energy the undoped film takes up 1 cation of hexagonal La2O3 and 0.5 H2O and gives off 1 cation of rutile TiO2, with molecules as free ones at 0 K. By our own mark, a doped film keeps its phase if the bonds of the half of its cations that lie furthest from the dopants are, as vectors, within 0.16 Å of the undoped film's on average.", "known_errors": ["r²SCAN+rVV10's segregation energies, against 4 estimated from annealed surfaces (Y in ZrO2 and Al2O3, Ca in MgO and Mg in Al2O3): 143% off on average (our mark is 50%), and 3 are too large in size; 4 of 4 have the right sign. This missed our marks. Their trends across dopants, and the solution energies, are unchecked.", "The crystals' ionisation energies in HSE06, one-shot or self-consistent, against 9 from photoemission on oxides and GaN: 7% off on average (our mark is 10%), and 3 are too large in size; the changes between them are 71% off (mark 50%), and 24 of 27 go the right way. This missed our marks.", "A search with twice the effort, from another seed, found a lower form, by over 0.05 eV a cell, in 3 of 35 of the dopants' depths that keep their phase. The largest gain was 1.05 eV a cell, or 70% of their mean solution energy.", "In PBEsol, Quantum ESPRESSO's energies for each area differ from VASP's by 1.1% on average, in 82 of our bare films.", "On average over the 83 of our bare TiO2 films that had both, one-shot HSE06 differs from self-consistent HSE06 by 1.2% in the energy for each area, -0.04 eV (-0.4%) in the ionisation energy and +0.40 eV (+10.1%) in the gap.", "All these functionals put the anatase, brookite and α-PbO₂-type crystals under rutile, but calorimetry has the first two 27 and 7 meV per cation over it (Ranade et al., 2002), so comparisons of TiO2's phases are biased against rutile.", "A dopant's own empty level may be further off. One-shot gaps are wider than self-consistent ones by 10% in TiO2, 32% in CeO2, and within 5% of them in our other compounds that had both.", "A doped film often has several nearly tied forms, and which is lowest can change the vacuum's step by 1 eV, or as much as its whole size."], "thickness_at_the_crystal's_density_nm": 2.11, "segregation_energy_eV_per_La": {"about": "The film's energy with the dopants there, over that with them in its middle.", "in the top layer": {"r²SCAN+rVV10": -1.555, "r²SCAN": -1.426, "PBEsol": -1.231, "LDA": -1.525, "one-shot HSE06": -1.422, "methods_agree_on_the_sign": "yes"}, "in the second layer": {"r²SCAN+rVV10": -0.183, "r²SCAN": -0.082, "PBEsol": -0.02, "LDA": -0.123, "one-shot HSE06": 0.028, "methods_agree_on_the_sign": "too close to tell"}}, "about_the_edges": "Against the vacuum beside each face. The film's own edges are its last filled and first empty levels, wherever in the film they lie.", "the_undoped_film's_own_edges_eV": {"r²SCAN+rVV10": {"top": {"ionisation_energy": 7.69, "electron_affinity": 5.09}, "bottom": {"ionisation_energy": 7.7, "electron_affinity": 5.1}, "gap": 2.6}, "one-shot HSE06": {"top": {"ionisation_energy": 8.38, "electron_affinity": 4.27}, "bottom": {"ionisation_energy": 8.39, "electron_affinity": 4.28}, "gap": 4.11}}, "about_the_sites": "Coordinations are Hoppe's effective ones, with their weighted bond lengths, and charges are Bader's.", "with_the_dopants": {"in the top layer": {"search": "PET-MAD relaxed 574 starts, of which 0 left the phase, and r²SCAN+rVV10 relaxed 3. Of PET-MAD's starts, 2 came from the forms that like dopants or hosts take. The others ended +0.00 and +0.00 eV from this one.", "r²SCAN+rVV10_change_in_the_bonds_far_from_them_A": 0.01, "that_change_in_each_layer_from_the_top_A": [0.37, 0.1, 0.04, 0.02, 0.01, 0.01], "solution_energy_eV_per_La": {"r²SCAN+rVV10": -0.128, "r²SCAN": -0.046, "PBEsol": 0.007, "LDA": -0.278, "one-shot HSE06": 0.003, "methods_agree_on_the_sign": "too close to tell"}, "change_from_the_undoped_film_in_the_top's_vacuum_over_the_bottom's_eV": {"r²SCAN+rVV10": -2.28, "r²SCAN": -2.29, "PBEsol": -2.18, "LDA": -2.19}, "the_film's_own_edges_eV": {"r²SCAN+rVV10": {"top": {"ionisation_energy": 5.39, "electron_affinity": 2.78}, "bottom": {"ionisation_energy": 7.68, "electron_affinity": 5.07}, "gap": 2.61}, "one-shot HSE06": {"top": {"ionisation_energy": 6.08, "electron_affinity": 1.97}, "bottom": {"ionisation_energy": 8.38, "electron_affinity": 4.26}, "gap": 4.12}}, "r²SCAN+rVV10_sites": [{"what": "La", "depth_under_the_top_layer_A": -0.97, "coordination": 4.8, "bond_A": 2.306, "bader_charge_e": 2.19}, {"what": "H", "depth_under_the_top_layer_A": -1.68, "distances_to_those_before_A": [2.88]}]}, "in the second layer": {"search": "PET-MAD relaxed 648 starts, of which 0 left the phase, and r²SCAN+rVV10 relaxed 5. Of PET-MAD's starts, 2 came from the forms that like dopants or hosts take. The others ended +0.05, +0.10, +0.12 and +0.13 eV from this one.", "r²SCAN+rVV10_change_in_the_bonds_far_from_them_A": 0.03, "that_change_in_each_layer_from_the_top_A": [0.18, 0.45, 0.12, 0.05, 0.02, 0.01], "solution_energy_eV_per_La": {"r²SCAN+rVV10": 1.244, "r²SCAN": 1.297, "PBEsol": 1.218, "LDA": 1.124, "one-shot HSE06": 1.453, "methods_agree_on_the_sign": "yes"}, "change_from_the_undoped_film_in_the_top's_vacuum_over_the_bottom's_eV": {"r²SCAN+rVV10": -0.18, "r²SCAN": -0.18, "PBEsol": -0.15, "LDA": -0.15}, "the_film's_own_edges_eV": {"r²SCAN+rVV10": {"top": {"ionisation_energy": 7.41, "electron_affinity": 4.81}, "bottom": {"ionisation_energy": 7.6, "electron_affinity": 5.0}, "gap": 2.6}, "one-shot HSE06": {"top": {"ionisation_energy": 8.11, "electron_affinity": 3.99}, "bottom": {"ionisation_energy": 8.3, "electron_affinity": 4.18}, "gap": 4.12}}, "r²SCAN+rVV10_sites": [{"what": "La", "depth_under_the_top_layer_A": 3.03, "coordination": 5.8, "bond_A": 2.339, "bader_charge_e": 2.2}, {"what": "H", "depth_under_the_top_layer_A": 2.21, "distances_to_those_before_A": [2.84]}]}, "in the middle": {"search": "PET-MAD relaxed 659 starts, of which 0 left the phase, and r²SCAN+rVV10 relaxed 5. Of PET-MAD's starts, 2 came from the forms that like dopants or hosts take. The others ended +0.01, +0.03, +0.09 and +0.10 eV from this one.", "r²SCAN+rVV10_change_in_the_bonds_far_from_them_A": 0.04, "that_change_in_each_layer_from_the_top_A": [0.02, 0.05, 0.12, 0.83, 0.11, 0.04], "solution_energy_eV_per_La": {"r²SCAN+rVV10": 1.427, "r²SCAN": 1.38, "PBEsol": 1.238, "LDA": 1.247, "one-shot HSE06": 1.425, "methods_agree_on_the_sign": "yes"}, "change_from_the_undoped_film_in_the_top's_vacuum_over_the_bottom's_eV": {"r²SCAN+rVV10": 0.12, "r²SCAN": 0.12, "PBEsol": 0.09, "LDA": 0.08}, "the_film's_own_edges_eV": {"r²SCAN+rVV10": {"top": {"ionisation_energy": 7.62, "electron_affinity": 4.92}, "bottom": {"ionisation_energy": 7.5, "electron_affinity": 4.8}, "gap": 2.7}, "one-shot HSE06": {"top": {"ionisation_energy": 8.33, "electron_affinity": 4.09}, "bottom": {"ionisation_energy": 8.21, "electron_affinity": 3.97}, "gap": 4.24}}, "r²SCAN+rVV10_sites": [{"what": "La", "depth_under_the_top_layer_A": 9.57, "coordination": 6.4, "bond_A": 2.44, "bader_charge_e": 2.21}, {"what": "H", "depth_under_the_top_layer_A": 12.61, "distances_to_those_before_A": [3.2]}]}}, "r²SCAN+rVV10_structure_with_the_dopants_in_the_top_layer": {"cell_A": [[7.549, 0.0, 0.0], [1.887, 5.125, 0.0], [0.0, 0.0, 34.5]], "fractional_positions": {"H": "0.0111 0.4942 0.7969", "O": "0.1427 0.4262 0.7899; 0.6902 0.2783 0.7778; 0.5785 0.8296 0.7692; 0.0146 0.8871 0.7564; 0.3632 0.5935 0.7379; 0.8600 0.5838 0.7318; 0.2189 0.1959 0.7139; 0.6944 0.1626 0.7081; 0.6022 0.6035 0.6768; 0.1088 0.6167 0.6766; 0.9606 0.1799 0.6528; 0.4588 0.1805 0.6500; 0.2813 0.8944 0.6351; 0.7829 0.8914 0.6339; 0.1363 0.4619 0.6095; 0.6413 0.4609 0.6081; 0.0357 0.8864 0.5751; 0.5323 0.8844 0.5750; 0.3911 0.4539 0.5497; 0.8906 0.4557 0.5492; 0.2125 0.1675 0.5329; 0.7133 0.1661 0.5327; 0.0702 0.7368 0.5072; 0.5697 0.7372 0.5068; 0.4637 0.1619 0.4736; 0.9641 0.1618 0.4736; 0.8210 0.7324 0.4477; 0.3212 0.7323 0.4477; 0.1432 0.4433 0.4314; 0.6434 0.4434 0.4313; 0.9998 0.0161 0.4053; 0.5000 0.0163 0.4052; 0.8933 0.4434 0.3724; 0.3931 0.4432 0.3723; 0.2497 0.0169 0.3460; 0.7496 0.0171 0.3460; 0.0724 0.7257 0.3301; 0.5726 0.7256 0.3300; 0.9275 0.3052 0.3033; 0.4275 0.3051 0.3033; 0.3178 0.7434 0.2717; 0.8177 0.7436 0.2717; 0.1764 0.3090 0.2438; 0.6764 0.3091 0.2438; 0.9971 0.0261 0.2219; 0.4971 0.0261 0.2218; 0.8502 0.6138 0.2031; 0.3501 0.6140 0.2031", "La": "0.2638 0.9819 0.7765", "Ti": "0.7596 0.9652 0.7508; 0.6318 0.5079 0.7366; 0.1280 0.5485 0.7291; 0.1946 0.2473 0.6574; 0.6905 0.2604 0.6531; 0.5513 0.8162 0.6319; 0.0493 0.8211 0.6293; 0.1230 0.5242 0.5541; 0.6221 0.5311 0.5524; 0.4817 0.0926 0.5296; 0.9812 0.0927 0.5285; 0.0532 0.8033 0.4515; 0.5527 0.8066 0.4509; 0.4123 0.3678 0.4282; 0.9120 0.3674 0.4278; 0.9817 0.0884 0.3488; 0.4816 0.0896 0.3485; 0.3424 0.6465 0.3277; 0.8424 0.6461 0.3276; 0.9077 0.3839 0.2442; 0.4077 0.3841 0.2441; 0.2721 0.9262 0.2281; 0.7720 0.9261 0.2280"}}, "run_times": ["a crystal's r²SCAN+rVV10 relaxation in VASP, with steps from PET-MAD, 3 runs (5 to 6 atoms): 218 to 442 s each on 8 vCPUs (AMD EPYC, Intel Xeon).", "a search of the faces with the learned potential PET-MAD, 4 runs (36 to 72 atoms): 168 to 471 s each on 16 vCPUs (AMD EPYC, Intel Xeon).", "a film's r²SCAN+rVV10 relaxation in VASP, with steps from PET-MAD (36 atoms): 1,035 s on 16 vCPUs (AMD EPYC).", "a film's r²SCAN+rVV10 relaxation in VASP, with steps from PET-MAD, 16 runs (72 to 73 atoms): 1,272 to 3,181 s each on 32 vCPUs (AMD EPYC, Intel Xeon).", "a search of the dopants' sites with the learned potential PET-MAD, 12 runs (73 atoms): 266 to 786 s each on 32 vCPUs (AMD EPYC, Intel Xeon).", "a search of the dopants' sites with the learned potential PET-MAD, 3 runs (73 atoms): 75 to 127 s each on 8 vCPUs (AMD EPYC, Intel Xeon).", "a film's single points in VASP, in r²SCAN+rVV10, r²SCAN, PBEsol and the LDA, with Bader's charges by critic2, 4 runs (72 to 73 atoms): 2,051 to 11,196 s each on 32 vCPUs (AMD EPYC, Intel Xeon).", "a film's one-shot HSE06 single point in VASP, after one in r²SCAN+rVV10, 4 runs (72 to 73 atoms): 1,336 to 2,734 s each on 32 vCPUs (AMD EPYC, Intel Xeon).", "a crystal's single points in VASP, in r²SCAN+rVV10, r²SCAN, PBEsol and the LDA, with Bader's charges by critic2, 3 runs (5 to 12 atoms): 170 to 297 s each on 8 vCPUs (AMD EPYC).", "a crystal's one-shot HSE06 single point in VASP, after one in r²SCAN+rVV10, 3 runs (5 to 12 atoms): 133 to 351 s each on 8 vCPUs (AMD EPYC, Intel Xeon).", "a molecule's r²SCAN+rVV10 relaxation in VASP, and its single points in the other functionals (3 atoms): 457 s on 16 vCPUs (AMD EPYC)."]}